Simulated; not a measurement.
{"formula": "MgZnSnO4", "space_group": "Imma", "property": "Mössbauer parameters", "of": {"nucleus": "119Sn"}, "method": {"name": "r²SCAN", "program": "dft", "known_error": "In our tests its isomer shifts missed 27 measured ones by 0.12 mm/s on average, and its splittings were typically a quarter off, and too large for tin(II)."}, "notes": ["The parameters are for atoms at rest. Velocities are for the γ ray of 23.87 keV. The splitting has the sign of eQVzz, for the excited level's tabulated quadrupole moment Q of −132 mb (Stone, IAEA, INDC(NDS)-0833, 2021).", "The isomer shift is against CaSnO₃ or SnO₂, from the density at the nucleus by a straight line that is fitted to the measured shifts of 27 sites. How well it ranks similar crystals hasn't been tested.", "Spin–orbit coupling is left out, which can move the gradients at and beside Sn. In our tests it moved some heavy elements' by next to nothing, and Bi's in Bi₂Se₃ by over half.", "The remaining notes are on the crystal's structure and ground state.", "The gap in r²SCAN is typically 20 to 30% too narrow, by our tests."], "structure": {"cell": {"a": 6.007, "b": 6.22, "c": 8.587}, "sites": [["Mg", "4c", 0.25, 0.25, 0.25], ["Zn", "4e", 0, 0.25, 0.6409], ["Sn", "4a", 0, 0, 0], ["O", "8h", 0, 0.0193, 0.2363], ["O", "8i", 0.2337, 0.25, 0.0043]], "relaxed_in": "r²SCAN", "starting_structure": "a calculated one from the Alexandria database"}, "values": {"sites": {"Sn": {"isomer_shift_mm_per_s": 0.24, "quadrupole_splitting_mm_per_s": 0.88, "Vzz_1e21_V_per_m2": -10.1, "asymmetry": 0.57, "Vzz_axis": "towards a neighbouring O"}}}, "ground_state": {"method": "r²SCAN", "program": "dft", "energy_above_hull_meV_per_atom": 0, "magnetic_order": "none"}, "notes_on_the_results": {"notes": ["By Löwdin's projections, Sn's valence shell holds 0.85 s and 1.55 p electrons, of which the p orbital along the axis of Vzz holds 0.53 electrons, and the two across it 0.51 each on average. These counts move charge from anions to cations, so they compare only between sites with like neighbours, and to about 0.03 electron. In our tests an imbalance of under 0.2 electron followed the gradient poorly. In a few test crystals an s electron was worth about +3.6 mm/s of shift, and a p electron −0.4."]}, "run_times": {"this_property": ["r²SCAN single point with electric field gradients (14 atoms, 6×6×6 k-mesh): 11 s on 4 vCPUs (AMD EPYC).", "r²SCAN single point (14 atoms, 6×6×6 k-mesh): 24 s on 4 vCPUs (AMD EPYC).", "Together these used 2.3 vCPU-minutes."]}}